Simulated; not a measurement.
{"formula": "Li2Mn3PuS6", "space_group": "C2/m", "property": "effective masses", "method": {"name": "r²SCAN without spin–orbit coupling or phonons, as the bare bands' conductivity masses, averaged over each edge's carriers at 300 K", "program": "The DFT code and BoltzTraP2 26.3.1", "known_error": "We have no test on magnets or on bands as narrow as its electrons', whose masses depend strongly on the functional, and whose real carriers often hop as small polarons."}, "notes": ["A carrier's mass is the harmonic mean over directions.", "The distance to the next band is the least at one k-point, among the states within 0.1 eV of the edge.", "The masses are averaged over magnetic domains.", "The moments are held in their order, which a real crystal may have lost at 300 K. Another order, even of nearly the same energy, can halve or double a heavy mass.", "In reality an actinide's 5f bands are much changed by spin–orbit coupling and by correlation, which are left out, so the figures for any edge that is made of them are only a rough guide.", "The remaining notes are on the crystal's structure and ground state.", "A partly filled 5f shell has several states in r²SCAN, and a calculation can end in one that is up to 0.1 eV per atom above the lowest, with another gap and another ranking of the magnetic orders.", "r²SCAN puts the filled 5f levels of plutonium too high and the empty ones too low, so the real gap may be much wider than r²SCAN's.", "r²SCAN can choose the wrong magnetic order, or give one to a crystal that really has none."], "caution": "Some of these results are doubtful; see the notes after them.", "values": {"electron_mass_mₑ": 5.1, "electron_masses_by_direction_mₑ": {"at 8° from [101]": 2.9, "at 9° from [10−1]": 5.5, "along b": 17}, "electron_density_of_states_mass_mₑ": 5.4, "effective_density_of_conduction_states_at_300_K_per_cm3": 3.1e+20, "distance_to_the_next_conduction_band_of_its_spin_eV": 0.19, "hole_mass_mₑ": 1.7, "hole_masses_by_direction_mₑ": {"at 2° from [101]": 0.87, "along b": 3.0, "at 2° from [10−1]": 3.4}, "hole_density_of_states_mass_mₑ": 5.5, "effective_density_of_valence_states_at_300_K_per_cm3": 3.2e+20, "distance_to_the_next_valence_band_of_its_spin_eV": 0.02}, "structure": {"cell": {"a": 6.41, "b": 11.106, "c": 6.491, "beta": 109.29}, "sites": [["Li", "4g", 0, 0.1671, 0], ["Mn", "2c", 0, 0, 0.5], ["Mn", "4h", 0, 0.3342, 0.5], ["Pu", "2b", 0, 0.5, 0], ["S", "4i", 0.2514, 0, 0.2625], ["S", "8j", 0.2458, 0.1679, 0.7347]], "relaxed_in": "r²SCAN", "starting_structure": "a calculated one from the Alexandria database"}, "ground_state": {"method": "r²SCAN", "program": "dft", "energy_above_hull_meV_per_atom": 3, "magnetic_order": "antiferromagnetic"}, "notes_on_the_results": {"notes": ["The gap of these bands, 0.30 eV, is well under HSE06's, 1.14, so their edges may be other states than the real ones, or have other shapes.", "The real crystal may be a metal, without these band edges.", "The magnetic cell is twice as large as the crystal's primitive cell. That folds the bands, so the next band can be the same one, brought from another wavevector.", "The remaining notes are on the crystal's structure and ground state.", "The ground state's moments on plutonium are the spins alone, without the orbital moments that spin–orbit coupling brings. The real moments on plutonium, and their order, may be quite different, or they may vanish."]}, "run_times": {"this_property": ["r²SCAN single point with band energies, 6 runs (24 atoms, 96 k-points, spin-polarised): from 63 s (bands at 1 k-point) to 5.6 min (bands at 270 k-points) on 16 vCPUs (Intel Xeon), summing to 20 min.", "BoltzTraP2, band interpolation and Boltzmann transport (24 atoms, 14 bands, 594 irreducible k-points): 8 s on 4 vCPUs (Intel Xeon).", "Together these used 5.5 vCPU-hours."]}}